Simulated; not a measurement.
{"formula": "La8CoPt2", "space_group": "C2/m", "property": "relaxed structure and formation energy", "method": {"name": "r²SCAN", "program": "dft", "known_error": "On magnetic metals in our tests, it missed measured formation enthalpies by 0.08 eV per atom and volumes by 2% on average. Its competing phases and elements may have used any of our builds. Put on one zero, their energies agreed within 0.13 meV per atom in nine of ten, but about one magnetic run in fifty ended in another state."}, "notes": ["A learned potential took the relaxation's first steps, and DFT finished it. No distortion of lower symmetry was looked for, except any that an order of spins or orbitals brings, so the crystal may be unstable against one.", "The values with spin–orbit coupling rest on a further run, with no atom moved and the spins started along c. All the others leave it out.", "The hull is built from a list of measured and predicted phases of these elements, in the same method. Most of those were relaxed by a learned potential and then loosely by DFT, which in a few left the potential's cell as it was.", "In our tests the cohesive energies of 22 transition metals missed by 0.4 eV per atom on average, and a compound carries its elements' errors in proportion.", "The states at the Fermi level are averaged over about 0.1 eV.", "A label such as La1 counts that element's sites, in the structure's order.", "The formation energy is relative to double hcp La, ferromagnetic fcc Co (lower in r²SCAN than its usual form) and fcc Pt.", "Our list of phases has no other structure of this formula, so none was compared.", "r²SCAN puts the magnetic metals Cr, Fe and Co too low in energy beside many of their compounds, so one that has been made can seem unstable, most of all where that element is among its competing phases. In our tests, the formation energies of CoSb, Co₂P, Zr₂Co, HfCo₂, FeGe, FeSi and Cr₃Si lay about 0.1 to 0.2 eV per atom above measured ones, but those of Pt's alloys with Cr or Fe (CrPt₃, FePt, FePt₃ and Fe₃Pt) lay about as far below."], "caution": "Some of these results are doubtful; see the notes after them.", "values": {"formation_energy_eV_per_atom": -0.482, "energy_above_hull_meV_per_atom": 50, "cohesive_energy_eV_per_atom": 4.8, "band_gap_eV": 0.0, "states_at_fermi_level_per_eV_per_atom": 0.87, "unenhanced_sommerfeld_coefficient_mJ_per_K2_per_mol_of_atoms": 2.06, "density_g_per_cm3": 7.34, "volume_Å3_per_atom": 32.07, "magnetic_order": "ferrimagnetic", "kind_of_order_is_decided_in_this_method": true, "net_moment_μB_per_formula_unit": 0.72, "formation_energy_with_spin_orbit_eV_per_atom": -0.473, "band_gap_with_spin_orbit_eV": 0.0, "states_at_fermi_level_with_spin_orbit_per_eV_per_atom": 0.9, "dimensions_of_bonding": 3, "is_polar": false, "nearest_neighbours_Å": {"La–Co": 2.65, "La–Pt": 2.98}, "neighbours": {"La1": "2 Pt at 2.98 Å (83° apart) and 11 La at 3.64 to 4.12 Å", "La2": "2 Pt at 3.00 Å, 1 Co at 3.03 Å and 12 La at 3.86 to 4.13 Å", "La3": "2 Pt at 3.01 Å (82° apart) and 10 La at 3.64 to 4.01 Å [1 more Pt at 3.91 Å]", "La4": "2 Co at 2.65 Å (97° apart), 11 La at 3.52 to 4.09 Å and 1 Pt at 3.53 Å", "Co": "6 La (4 at 2.65 and 2 at 3.03 Å) [octahedron, uneven bonds, angles 83 to 97°]", "Pt": "7 La (6 at 2.98 to 3.01 and 1 at 3.53 Å)"}, "shortest_distances_of_other_pairs_Å": {"Co–Co": 3.97, "Pt–Pt": 3.97}, "lowest_mixture_of_other_formulas": [{"formula": "La7Pt3", "space_group": "P6_3mc", "share_of_atoms": 0.606, "formation_energy_eV_per_atom": -0.844, "structure_is_from": "the Materials Project"}, {"formula": "La4Co", "space_group": "I4_1/amd", "share_of_atoms": 0.353, "formation_energy_eV_per_atom": -0.05, "structure_is_from": "Alexandria"}, {"formula": "LaCo", "space_group": "P6_3/mmc", "share_of_atoms": 0.04, "formation_energy_eV_per_atom": -0.07, "structure_is_from": "our own calculations"}], "energy_above_that_mixture_meV_per_atom": 50}, "structure": {"cell": {"a": 19.282, "b": 3.966, "c": 9.25, "beta": 94.01}, "sites": [["La", "4i", 0.0946, 0, 0.5405], ["La", "4i", 0.1561, 0, 0.9763], ["La", "4i", 0.2784, 0, 0.6635], ["La", "4i", 0.4912, 0, 0.8094], ["Co", "2a", 0, 0, 0], ["Pt", "4i", 0.3315, 0, 0.2636]], "relaxed_in": "r²SCAN", "before_relaxation": {"source": "a calculated one from the Alexandria database", "space_group": "C2/m", "cell": {"a": 19.209, "b": 3.999, "c": 9.071, "beta": 93.93}, "sites": [["La", "4i", 0.095, 0, 0.5301], ["La", "4i", 0.153, 0, 0.9782], ["La", "4i", 0.2766, 0, 0.6633], ["La", "4i", 0.4938, 0, 0.8011], ["Co", "2a", 0, 0, 0], ["Pt", "4i", 0.3336, 0, 0.2646]]}}, "notes_on_the_results": {"notes": ["DFT often gives a metal weak moments that the real one lacks, so this one's may not be real."]}, "run_times": {"relaxation_and_ground_state": ["The learned potential PET-OMat, first guess at the structure, which DFT may not use (11 atoms): 12 s on 4 vCPUs (AMD EPYC).", "r²SCAN single point, 2 runs (11 atoms): 22 s (120 k-points, light settings) and 56 s (36 k-points, spin-polarised) on 4 vCPUs (AMD EPYC).", "r²SCAN single point, 13 runs (11 atoms): from 18 s (270 k-points) to 1.7 min (270 k-points, spin-polarised) on 16 vCPUs (AMD EPYC), summing to 11 min.", "r²SCAN relaxation, 3 runs (11 atoms): from 27 s (120 k-points, 7 steps) to 5.7 min (270 k-points, spin-polarised, 8 steps) on 16 vCPUs (AMD EPYC), summing to 8.9 min.", "r²SCAN single point with band energies (11 atoms, 270 k-points, bands at 204 k-points, spin-polarised): 2.1 min on 16 vCPUs (AMD EPYC).", "r²SCAN single point with density of states, 2 runs (11 atoms, 80 k-points, 640-point k-mesh for the density of states, spin-polarised): 62 s to 1.7 min each on 16 vCPUs (AMD EPYC).", "r²SCAN+SOC single point with density of states (11 atoms, 80 k-points, 640-point k-mesh for the density of states): 4.4 min on 16 vCPUs (AMD EPYC).", "Together these used 7.9 vCPU-hours."]}}